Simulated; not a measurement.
{"formula": "NdZnSbO", "space_group": "P4/nmm", "property": "Seebeck coefficient against doping and temperature", "of": {"carriers": "holes"}, "method": {"name": "Boltzmann equation at a constant relaxation time, on HSE06's bands without spin–orbit coupling, as our own script fitted them to its levels and r²SCAN's", "program": "Our DFT code and BoltzTraP2 26.3.1", "known_error": "In our tests on 16 doped crystals with gaps under 1 eV in r²SCAN, it missed 66 measured coefficients by 20 μV/K in the median, and nine in ten by under 70. Those tests were with spin–orbit coupling."}, "notes": ["BoltzTraP2 interpolated the bands from 618 k-points that symmetry leaves distinct, and misses further points near the edges by about 2 meV.", "Each mass is that of one parabolic band with as many holes and the same conductivity or Seebeck coefficient. Those are of the holes alone, and count the undoped crystal's own among them.", "While one sign of carrier conducts, the coefficient depends on how the relaxation time changes with energy, and not on its length. The second set of values has scattering in proportion to the density of states, which in doped crystals missed measurements by more, nearly always falling short, and sometimes had the wrong sign.", "The highest power factor is sought among the dopings of 10¹⁷ to 10²¹ per cm³ that give the coefficient the carriers' own sign, and leave the Fermi level within 0.5 eV of the gap.", "Doping only moves the Fermi level in the static crystal's bands, which is crude at 10²¹ per cm³. Phonon drag and polarons are left out, and whether the crystal can be so doped or so heated isn't calculated.", "The remaining notes are on the crystal's structure and ground state.", "Nd is calculated as trivalent, with its 4f electrons held in the core, so their moment and levels are left out. Its PAW file is pslibrary's, regenerated with an added f projector that was set by agreement with VASP.", "The ground state's band edges weren't searched for again with spin–orbit coupling, so its gap with that may be too wide. The ground state's two gaps alone don't show whether spin–orbit coupling has inverted the bands.", "With spin–orbit coupling a gap in r²SCAN is usually too narrow, unless the bands are inverted, so it needn't be nearer the real one than the gap without.", "The ground state's values with spin–orbit coupling are our DFT code's without it, plus the changes that VASP finds in r²SCAN, since our DFT code can't add it with our PAW files that hold 4f electrons in the core."], "caution": "Some of these results are doubtful; see the notes after them.", "structure": {"origin_choice": 2, "cell": {"a": 4.171, "c": 9.57}, "sites": [["Nd", "2c", 0.25, 0.25, 0.3829], ["Zn", "2a", 0.75, 0.25, 0], ["Sb", "2c", 0.25, 0.25, 0.8191], ["O", "2b", 0.75, 0.25, 0.5]], "relaxed_in": "r²SCAN", "starting_structure": "a calculated one from the Materials Project"}, "values": {"net_doping_per_cm3": [1e+18, 1e+19, 1e+20, 1e+21], "seebeck_coefficient_microvolt_per_K": {"300 K": [595, 397, 204, 51], "600 K": [668, 470, 274, 89], "900 K": [412, 501, 309, 115]}, "seebeck_coefficient_with_scattering_by_density_of_states_microvolt_per_K": {"300 K": [558, 361, 172, 57], "600 K": [630, 449, 256, 95], "900 K": [-268, 438, 303, 122]}, "seebeck_coefficient_by_axis_microvolt_per_K": {"a": {"300 K": [596, 399, 206, 52], "600 K": [670, 473, 276, 90], "900 K": [414, 504, 311, 116]}, "c": {"300 K": [566, 368, 171, -16], "600 K": [611, 414, 214, 2], "900 K": [338, 431, 236, 22]}}, "conductivity_over_relaxation_time_1e18_per_ohm_m_s": {"300 K": [0.088, 0.88, 8.6, 75], "600 K": [0.081, 0.81, 8.0, 73], "900 K": [0.12, 0.77, 7.6, 71]}, "conductivity_over_relaxation_time_by_axis_1e18_per_ohm_m_s": {"a": {"300 K": [0.12, 1.2, 12, 110], "600 K": [0.12, 1.2, 12, 110], "900 K": [0.18, 1.1, 11, 100]}, "c": {"300 K": [0.015, 0.15, 1.3, 4.5], "600 K": [0.0097, 0.096, 0.89, 3.8], "900 K": [0.011, 0.068, 0.63, 3.1]}}, "undoped_seebeck_coefficient_microvolt_per_K": {"600 K": -83, "900 K": 6}, "undoped_seebeck_coefficient_with_scattering_by_density_of_states_microvolt_per_K": {"600 K": -651, "900 K": -414}, "undoped_seebeck_coefficient_by_axis_microvolt_per_K": {"a": {"600 K": -85, "900 K": 8}, "c": {"600 K": -19, "900 K": -54}}, "undoped_conductivity_over_relaxation_time_1e18_per_ohm_m_s": {"600 K": 0.004, "900 K": 0.099}, "undoped_conductivity_over_relaxation_time_by_axis_1e18_per_ohm_m_s": {"a": {"600 K": 0.0058, "900 K": 0.14}, "c": {"600 K": 0.00043, "900 K": 0.009}}, "undoped_carriers_of_each_sign_per_cm3": {"600 K": 1.9e+16, "900 K": 5.6e+17}, "fermi_level_below_the_valence_band_top_eV": {"300 K": [-0.12, -0.06, 0.01, 0.16], "600 K": [-0.29, -0.17, -0.04, 0.15], "900 K": [-0.45, -0.29, -0.11, 0.14]}, "conductivity_mass_in_electron_masses": {"300 K": [0.32, 0.32, 0.33, 0.38], "600 K": [0.35, 0.35, 0.35, 0.39], "900 K": [0.37, 0.37, 0.37, 0.4]}, "seebeck_mass_in_electron_masses": {"300 K": [2.2, 2.2, 2.1, 1.7], "600 K": [1.9, 1.9, 1.9, 1.6], "900 K": [1.7, 1.7, 1.7, 1.4]}, "highest_power_factor_over_relaxation_time_1e10_W_per_m_K2_s": {"300 K": 38, "600 K": 79, "900 K": 110}, "doping_at_that_power_factor_per_cm3": {"300 K": 2e+20, "600 K": 4e+20, "900 K": 5e+20}, "seebeck_coefficient_at_that_power_factor_microvolt_per_K": {"300 K": 153, "600 K": 166, "900 K": 176}, "gap_of_these_bands_eV": 0.83}, "ground_state": {"method": "r²SCAN", "program": "our DFT code", "energy_above_hull_meV_per_atom": 0, "magnetic_order_without_4f_moments": "none"}, "notes_on_the_results": {"notes": ["The bands are r²SCAN's, corrected by a fit to HSE06's own levels at 58 k-points. Near the edges the fit misses a point that is left out of it by about 3 meV, on average.", "The bands have a gap of 0.83 eV, against a gap of 0.46 eV in r²SCAN. The 4f electrons of Nd are held in the core. That leaves out their moments, which would scatter the carriers, and their levels, which may lie in the gap and trap them.", "Within 0.3 eV of their top, the valence bands have maxima at Γ (one valley, shared by 2 bands).", "These bands leave out spin–orbit coupling, which our DFT code can't give with the PAW files that we made to hold 4f in the core. It would change the coefficient wherever it splits or moves a band's edge, and may well split the holes', which several bands share. In VASP's r²SCAN, the bands have a gap of 0.23 eV with it, and a gap of 0.44 eV without.", "The undoped crystal's own electrons and holes change the coefficient by 10 μV/K or more up to 10¹⁸ per cm³ at 900 K, and the second set's often at heavier doping and lower temperature too. Those values hang on the gap, and on giving electrons and holes the same relaxation time.", "The undoped values hang on the gap, and the coefficient above all on the assumption that electrons and holes have the same relaxation time. At 900 K the two sets disagree even in its sign, so the bands alone don't settle it. At 600 K they hold only for a perfect crystal, since a real one's defects can outnumber so few carriers. At 300 K the gap is too wide for the sums to give them.", "The values without an axis are for grains of all orientations side by side. It can conduct under 5% as well along c as it does at best, so the coefficient there is of little use, and a few carriers of the other sign can set it.", "The remaining notes are on the crystal's structure and ground state.", "Without spin–orbit coupling, a narrow gap in r²SCAN of a compound of Sb, Te, Hg or Tl can be too wide as well as too narrow."]}, "run_times": {"this_property": ["Our DFT code, r²SCAN single point with band energies, 5 runs (8 atoms, 100 k-points): from 6 s (bands at 12 k-points) to 10 s (bands at 109 k-points) on 4 vCPUs (AMD EPYC), summing to 36 s.", "Our DFT code, r²SCAN single point with band energies, 2 runs (8 atoms, 100 k-points): 7 s (bands at 252 k-points) and 8 s (bands at 249 k-points) on 16 vCPUs (AMD EPYC).", "Gaussian-process model of a hybrid's correction to the bands, 3 runs: 2 s each on 4 vCPUs (Intel Xeon), summing to 6 s.", "Our DFT code, HSE06 single point with band energies, 2 runs (8 atoms, 75 k-points, light settings): 2.6 min (bands at 20 k-points) and 3.8 min (bands at 26 k-points) on 16 vCPUs (AMD EPYC).", "BoltzTraP2, band interpolation and Boltzmann transport (8 atoms, 7 bands, 618 irreducible k-points): 17 s on 4 vCPUs (Intel Xeon).", "BoltzTraP2, band interpolation and search for valleys (8 atoms, 7 bands, 618 irreducible k-points): 16 s on 4 vCPUs (Intel Xeon).", "Together these used 1.9 vCPU-hours."]}}